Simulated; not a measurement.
{"formula": "BaSb2F12", "space_group": "P-1", "property": "point defect", "of": {"defect": "F vacancy", "site": ["F", "2i", 0.4593, 0.7797, 0.092]}, "method": {"name": "DD-RSH-CAM supercell at one k-point, with the atoms held where r²SCAN+rVV10 left them after a search in PBEsol, and corrected for its size", "program": "VASP 6.6.1, with our DFT code for the band gap and the permittivities, and pydefect 0.10.1 for the correction", "known_error": "Seven anion vacancies' levels were 0.2 eV from measured ones on average."}, "notes": ["VASP then ran DD-RSH-CAM on three of the defect's structures and on the perfect cell, with the atoms held. Those are the states that were stable in r²SCAN or might become so, and the hybrid hasn't tested any other charge. The valence-band top is the perfect cell's highest level, moved by r²SCAN's step from its k-point to the true top, and the gap of 11.7 eV is DD-RSH-CAM's by our DFT code. These values leave out spin–orbit coupling, which hardly changes the ground state's gap. DD-RSH-CAM's share of exact exchange falls from 100% at short range to 45% at long range, which is the inverse of the crystal's electronic permittivity, and is half way between at 0.3 Å.", "In our tests on seven alkali halides, DD-RSH-CAM's gap was within 0.45 eV of the measured one in five, and 0.8 and 1.3 eV too wide in the two fluorides. So this gap may be too wide, and levels may lie nearer one edge or both than is given.", "The remaining notes are on the crystal's structure and ground state.", "The gap of a halide in r²SCAN+rVV10 is typically 25 to 35% too narrow, by our tests."], "caution": "Some of these results are doubtful; see the notes after them.", "structure": {"cell": {"a": 4.916, "b": 4.924, "c": 8.864, "alpha": 101.96, "beta": 91.98, "gamma": 96.94}, "sites": [["Ba", "1a", 0, 0, 0], ["Sb", "2i", 0.4023, 0.3105, 0.7181], ["F", "2i", 0.1253, 0.4637, 0.8501], ["F", "2i", 0.1724, 0.9657, 0.7027], ["F", "2i", 0.2405, 0.4017, 0.547], ["F", "2i", 0.3116, 0.8524, 0.3812], ["F", "2i", 0.3781, 0.336, 0.2176], ["F", "2i", 0.4593, 0.7797, 0.092]], "relaxed_in": "r²SCAN+rVV10", "starting_structure": "a calculated one from the Materials Project"}, "values": {"host_band_gap_eV": 11.69, "stable_charges": [1, 0, -1], "further_charges_may_be_stable": true, "transition_levels": [{"charges": "+1/0", "above_valence_band_eV": 8.33, "below_conduction_band_eV": 3.36}, {"charges": "0/-1", "above_valence_band_eV": 8.65, "below_conduction_band_eV": 3.04}]}, "ground_state": {"method": "r²SCAN+rVV10", "program": "our DFT code", "energy_above_hull_meV_per_atom": 0, "magnetic_order": "none"}, "notes_on_the_results": {"notes": ["Charges from +1 to −1 were calculated, in a supercell of 60 atoms whose images lie 9.8 Å apart. There, at one mean-value k-point, away from Γ, VASP relaxed seven defect structures with PBEsol, and then, with r²SCAN+rVV10, the best at each charge that the defect held. A relaxation stops, often at its first step in the second functional, once it is predicted to gain under 4 meV more in the first or 8 meV in the second, and that gain is counted. One that runs out of steps may have up to 50 meV left. The size correction (after Kumagai and Oba) uses a static permittivity of 5.1 to 6.2 by axis. Of three sites it is on the one that is lowest at a charge of +1, by 0.10 and 0.39 eV in PBEsol. Its other charges were started only there, and on another site its levels may differ. Of the six sites that F has, only three were calculated.", "As the Fermi level rises through the gap, the defect's charge seems to go from +1 to 0, then −1. (+1/0) lies 8.33 eV above the valence-band top and 3.36 eV below the conduction-band bottom. (0/−1) lies 8.65 eV above the valence-band top and 3.04 eV below the conduction-band bottom.", "Counting from the valence-band top, the study from r²SCAN+rVV10's energies, in HSE06's gap of 7.4 eV, has (+1/0) at 4.91 eV; (0/−1) at 5.50 eV. That puts (+1/0) 2.48 eV and (0/−1) 1.89 eV below HSE06's conduction-band bottom.", "At a charge of +1, its nearest Sb (at first 1.95 Å away) moves about 0.4 Å outwards. At a charge of 0, with one unpaired electron and 42% of the atoms' spin on one Sb, its nearest Sb (at first 1.95 Å away) moves about 0.1 Å inwards. At a charge of −1, its nearest Sb (at first 1.95 Å away) moves about 0.45 Å inwards.", "At a charge of −1, DD-RSH-CAM leaves a force of 2.7 eV/Å, net of any in the perfect cell, on an atom, so that state might gain up to some tenths of an eV by relaxing.", "The study in r²SCAN has these doubts, which the hybrid hasn't tested. A separate search, for the crystal's doping limits or its neutral vacancies, which our DFT code relaxed from a learned potential's guesses, found this defect lower, with a formation energy at the valence-band top of 1.22 eV at a charge of 0 and 6.09 eV at −1, though perhaps on another site. So a stable charge or a level may be missing or wrong here.", "The remaining notes are on the crystal's structure and ground state.", "The crystal's relaxation began in space group P1 with 15 atoms in the primitive cell, and ended within 0.03 Å of the higher symmetry of space group P-1."]}, "run_times": {"this_property": ["Our DFT code, r²SCAN DFPT permittivity and Born charges with their ground state (15 atoms, 48 k-points, further k-points of its own for the field's response): 10 s on 16 vCPUs (AMD EPYC).", "Our DFT code, RPA@r²SCAN dielectric matrix at one q-point with its ground state (15 atoms, 4 k-points, 867 empty bands, 150 eV screening cutoff): 18 s on 16 vCPUs (AMD EPYC).", "Our DFT code, DD-RSH-CAM single point (15 atoms, 24 k-points): 57 s on 16 vCPUs (AMD EPYC).", "Our DFT code, DD-RSH-CAM's screened stand-in single point with band energies (15 atoms, 24 k-points, bands at 3 k-points): 84 s on 16 vCPUs (AMD EPYC).", "Our DFT code, r²SCAN single point (15 atoms, 48 k-points): 14 s on 4 vCPUs (AMD EPYC).", "Our DFT code, r²SCAN single point (15 atoms, 192 k-points): 14 s on 16 vCPUs (AMD EPYC).", "Our DFT code, r²SCAN single point with band energies, 2 runs (15 atoms): 9 s (96 k-points, bands at 4 k-points) and 17 s (48 k-points, bands at 184 k-points) on 16 vCPUs (AMD EPYC).", "Our DFT code, r²SCAN single point with band energies (15 atoms, 48 k-points, bands at 37 k-points): 22 s on 4 vCPUs (AMD EPYC).", "Our DFT code, HSE06 single point with band energies (15 atoms, 24 k-points, bands at 3 k-points): 69 s on 16 vCPUs (AMD EPYC).", "Our DFT code, r²SCAN DFPT Γ-point phonons, permittivity and Born charges with their ground state (15 atoms, 48 k-points, further k-points of its own for the field's response): 32 s on 16 vCPUs (AMD EPYC).", "pydefect, finite-size charge corrections, 8 runs: 1 to 3 s each on 4 vCPUs (AMD EPYC), summing to 16 s.", "Its runs, timed or not, include those on the perfect crystal, and the semilocal search for the defect's structures."]}}